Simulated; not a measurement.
{"formula": "Sr2MgPd2Zn", "space_group": "Ibam", "property": "relaxed structure and formation energy", "method": {"name": "r²SCAN", "program": "dft", "known_error": "On alloys and other crystals with few anions or none in our tests, it missed measured formation enthalpies by 0.05 eV per atom and volumes by 1.5% on average. Its competing phases and elements may have used any of our builds. Put on one zero, their energies agreed within 0.13 meV per atom in nine of ten, but about one magnetic run in fifty ended in another state."}, "notes": ["A learned potential took the relaxation's first steps, and DFT finished it. No distortion of lower symmetry was looked for, except any that an order of spins or orbitals brings, so the crystal may be unstable against one.", "The hull is built from a list of measured and predicted phases of these elements, in the same method. Most of those were relaxed by a learned potential and then loosely by DFT, which in a few left the potential's cell as it was.", "In our tests the cohesive energies of 22 transition metals missed by 0.4 eV per atom on average, and a compound carries its elements' errors in proportion.", "The states at the Fermi level are averaged over about 0.1 eV.", "Our list of phases has no other structure of this formula, so none was compared."], "structure": {"cell": {"a": 6.146, "b": 15.36, "c": 6.222}, "sites": [["Sr", "8j", 0.2449, 0.3313, 0], ["Mg", "4a", 0, 0, 0.25], ["Pd", "8j", 0.2402, 0.5991, 0], ["Zn", "4b", 0.5, 0, 0.25]], "relaxed_in": "r²SCAN", "before_relaxation": {"source": "a calculated one from the Alexandria database", "space_group": "Ibam", "cell": {"a": 6.195, "b": 15.37, "c": 6.259}, "sites": [["Sr", "8j", 0.2437, 0.3303, 0], ["Mg", "4a", 0, 0, 0.25], ["Pd", "8j", 0.2439, 0.6022, 0], ["Zn", "4b", 0.5, 0, 0.25]]}}, "values": {"formation_energy_eV_per_atom": -0.524, "energy_above_hull_meV_per_atom": 31, "cohesive_energy_eV_per_atom": 3.02, "band_gap_eV": 0.0, "states_at_fermi_level_per_eV_per_atom": 0.33, "unenhanced_sommerfeld_coefficient_mJ_per_K2_per_mol_of_atoms": 0.78, "density_g_per_cm3": 5.4, "volume_Å3_per_atom": 24.47, "magnetic_order": "none", "dimensions_of_bonding": 3, "is_polar": false, "nearest_neighbours_Å": {"Pd–Zn": 2.63, "Mg–Pd": 2.7, "Sr–Pd": 3.17}, "neighbours": {"Sr": "5 Pd at 3.17 to 3.57 Å, 2 Zn at 3.38 Å, 2 Mg at 3.41 Å and 4 Sr (2 at 3.96 and 2 at 3.99 Å)", "Mg": "4 Pd at 2.70 Å, 2 Zn at 3.07 Å, 2 Mg at 3.11 Å and 4 Sr at 3.41 Å [distorted cuboctahedron]", "Pd": "2 Zn at 2.63 Å, 2 Mg at 2.70 Å and 5 Sr at 3.17 to 3.57 Å", "Zn": "4 Pd at 2.63 Å, 2 Mg at 3.07 Å, 2 Zn at 3.11 Å and 4 Sr at 3.38 Å [distorted cuboctahedron]"}, "lowest_mixture_of_other_formulas": [{"formula": "SrMgPd", "space_group": "Pnma", "share_of_atoms": 0.5, "formation_energy_eV_per_atom": -0.537, "structure_is_by_analogy": true}, {"formula": "SrPdZn", "space_group": "P6_3/mmc", "share_of_atoms": 0.5, "formation_energy_eV_per_atom": -0.573, "structure_is_from": "Alexandria"}], "energy_above_that_mixture_meV_per_atom": 31}, "notes_on_the_results": {"notes": ["The formation energy is relative to fcc Sr (ferromagnetic in r²SCAN, unlike the real metal; the moments lower that metal by about 8 meV per Sr atom), hcp Mg, fcc Pd (ferromagnetic in r²SCAN, unlike the real metal; the moments lower that metal by about 10 meV per Pd atom) and hcp Zn.", "No lower state came from starting with parallel spins."]}, "run_times": {"relaxation_and_ground_state": ["The learned potential PET-MAD, first guess at the structure, which DFT may not use (12 atoms): 14 s on 4 vCPUs (AMD EPYC).", "r²SCAN single point, 5 runs (12 atoms): from 15 s (120 k-points, light settings) to 35 s (32 k-points, spin-polarised) on 4 vCPUs (AMD EPYC), summing to 2.2 min.", "r²SCAN relaxation, 2 runs (12 atoms): 13 s (144 k-points, 4 steps) and 21 s (288 k-points, 5 steps) on 16 vCPUs (AMD EPYC).", "r²SCAN single point with band energies (12 atoms, 147 k-points, bands at 169 k-points): 17 s on 16 vCPUs (AMD EPYC).", "Together these used 23 vCPU-minutes."]}}